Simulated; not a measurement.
{"formula": "LaP", "space_group": "Fm-3m", "property": "point defect", "of": {"defect": "Ca on La's site"}, "method": {"name": "HSE06 supercell at one k-point, with the atoms held where r²SCAN+rVV10 left them after a search in PBEsol, and corrected for its size", "program": "VASP 6.6.1, with our DFT code for the band gap and the permittivities, and pydefect 0.10.1 for the correction", "known_error": "Only two deep acceptors' levels were checked, which were 0.06 and 0.13 eV deeper than measured; those tests had no host whose gap r²SCAN closes."}, "notes": ["A shallow level's depth isn't the hybrid's own, since the model takes its mass and permittivity from the study in r²SCAN."], "caution": "Some of these results are doubtful; see the notes after them.", "structure": {"cell": {"a": 6.05}, "sites": [["La", "4a", 0, 0, 0], ["P", "4b", 0.5, 0.5, 0.5]], "relaxed_in": "r²SCAN+rVV10", "starting_structure": "a measured one from the Crystallography Open Database"}, "values": {"host_band_gap_eV": 0.13, "stable_charges": [0, -1], "transition_levels": [{"charges": "0/-1", "above_valence_band_eV": 0.0, "below_conduction_band_eV": 0.13, "kind": "shallow acceptor"}]}, "ground_state": {"method": "r²SCAN+rVV10", "program": "our DFT code", "energy_above_hull_meV_per_atom": 0, "magnetic_order": "none"}, "notes_on_the_results": {"notes": ["Charges from +1 to −1 were calculated, in a supercell of 54 atoms whose images lie 12.8 Å apart. There, at one mean-value k-point, away from Γ, VASP relaxed eight defect structures with PBEsol, and then, with r²SCAN+rVV10, the best at each charge that the defect held. A relaxation stops, often at its first step in the second functional, once it is predicted to gain under 4 meV more in the first or 8 meV in the second, and that gain is counted. One that runs out of steps may have up to 50 meV left. The size correction (after Kumagai and Oba) uses a static permittivity of 58. Across a direct gap of only 0.32 eV that permittivity may be too large, and so the correction too small. It may also be unconverged.", "VASP then ran HSE06 on two of the defect's structures and on the perfect cell, with the atoms held. Those are the states that were stable in r²SCAN or might become so, and the hybrid hasn't tested any other charge. The valence-band top is the perfect cell's highest level, moved by r²SCAN's step from its k-point to the true top, and the gap of 0.1 eV is HSE06's by our DFT code.", "As the Fermi level rises through the gap, the defect's charge goes from 0 to −1. (0/−1) is shallow: no deeper state of its hole was found, and a hydrogen-like model with a calculated band mass of 0.52 free-electron masses binds it by under 0.01 eV. No positive state was found to be stable in the gap.", "Counting from the valence-band top, the study from r²SCAN+rVV10's energies, in the same gap, has (0/−1) shallow, under 0.01 eV from the valence-band top by a hydrogen-like model.", "At a charge of −1, it has 6 P at 3.06 Å, where La had 6 P at 3.03 Å.", "In HSE06 some of the charge is in a band at a charge of 0, so that state is left out.", "Much of the conduction-band bottom lies on La, whose 4f levels r²SCAN+rVV10 misplaces, so the defect's levels are less sure than usual.", "These further numbers aren't settled. A state at a charge of 0 isn't counted, since some of the charge is in a band. If it is counted, then by HSE06's own states, at 0 and −1, (0/−1) lies 0.08 eV inside the valence band. The energy of so spread a hole depends on the cell. At its one k-point, the perfect crystal's highest filled level lies 0.24 eV below the valence-band top, and the hole gains up to 0.09 eV by exchange with itself.", "With so narrow a gap in r²SCAN the bands are far from parabolic, so the band mass is rough, and so is a shallow level's depth. Only the nearest neighbours are listed, so longer bonds may be left out.", "In r²SCAN+rVV10 the crystal's bands meet or nearly do, so its step to the valence-band top is rough.", "The remaining notes are on the crystal's structure and ground state.", "The ground state's bands, in r²SCAN+rVV10, touch or overlap only slightly, and that functional can close a real gap."]}, "run_times": {"this_property": ["Our DFT code, r²SCAN single point, 2 runs (2 atoms): 4 s (6×6×6 k-mesh) and 7 s (16×16×16 k-mesh) on 4 vCPUs (AMD EPYC).", "Our DFT code, r²SCAN single point with band energies, 4 runs (2 atoms): from 4 s (9×9×9 k-mesh, bands at 3 k-points) to 6 s (9×9×9 k-mesh, bands at 132 k-points) on 4 vCPUs (AMD EPYC), summing to 20 s.", "Our DFT code, HSE06 single point with band energies, 4 runs (2 atoms, 7×7×7 k-mesh): from 13 s (bands at 2 k-points) to 34 s (bands at 6 k-points) on 16 vCPUs (AMD EPYC), summing to 84 s.", "Our DFT code, r²SCAN DFPT Γ-point phonons, permittivity and Born charges with their ground state (2 atoms, 9×9×9 k-mesh, 14×14×14 k-mesh for the density and further k-points of its own for the field's response): 19 s on 4 vCPUs (AMD EPYC).", "pydefect, finite-size charge corrections, 8 runs: 2 to 4 s each on 4 vCPUs, summing to 19 s.", "Its runs, timed or not, include those on the perfect crystal, and the semilocal search for the defect's structures."]}}